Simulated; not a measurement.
{"formula": "RbLi3Pa4O12", "space_group": "Im-3", "property": "effective masses", "method": {"name": "r²SCAN without spin–orbit coupling or phonons, as the bare bands' conductivity masses, averaged over each edge's carriers at 300 K", "program": "The DFT code and BoltzTraP2 26.3.1"}, "notes": ["The distance to the next band is the least at one k-point, among the states within 0.1 eV of the edge.", "A density-of-states mass gives the effective density of states at 300 K, and can lie under the conductivity mass where a band isn't parabolic.", "In reality an actinide's 5f bands are much changed by spin–orbit coupling and by correlation, which are left out, so the figures for any edge that is made of them are only a rough guide.", "The remaining notes are on the crystal's structure and ground state.", "Few compounds of Pa have been made, so a missing competing phase is likelier than usual.", "Where empty 5f levels set the gap, that in r²SCAN can be far narrower than a hybrid functional's, and we haven't tested it against measurement.", "With spin–orbit coupling a gap in r²SCAN is usually too narrow, so it needn't be nearer the real one than the gap without."], "caution": "Some of these results are doubtful; see the notes after them.", "structure": {"cell": {"a": 8.23}, "sites": [["Rb", "2a", 0, 0, 0], ["Li", "6b", 0, 0.5, 0.5], ["Pa", "8c", 0.25, 0.25, 0.25], ["O", "24g", 0, 0.1815, 0.3082]], "relaxed_in": "r²SCAN", "starting_structure": "a calculated one from the Alexandria database"}, "values": {"electron_mass_mₑ": 5.4, "electron_density_of_states_mass_mₑ": 4.5, "effective_density_of_conduction_states_at_300_K_per_cm3": 2.4e+20, "conduction_bottom_at": "H", "distance_to_the_next_conduction_band_eV": 0.14, "hole_mass_mₑ": 3.5, "hole_density_of_states_mass_mₑ": 10, "effective_density_of_valence_states_at_300_K_per_cm3": 8.3e+20, "valence_top_at": "Γ", "distance_to_the_next_valence_band_eV": 0.0}, "ground_state": {"method": "r²SCAN", "program": "dft", "energy_above_hull_meV_per_atom": 88, "magnetic_order": "none"}, "notes_on_the_results": {"notes": ["The valence band comes within 0.02 eV of its top at H too.", "Three bands meet at the valence top, to within 5 meV."], "on_the_method": {"known_error": "We have no test on bands as narrow as its electrons' and holes', whose masses depend strongly on the functional, and whose real carriers often hop as small polarons."}}, "run_times": {"this_property": ["r²SCAN single point with band energies (20 atoms, 32 k-points, bands at 18 k-points): 16 s on 4 vCPUs (Intel Xeon).", "r²SCAN single point with band energies, 4 runs (20 atoms, 32 k-points): from 8 s (bands at 188 k-points) to 35 s (bands at 320 k-points) on 16 vCPUs, summing to 81 s.", "BoltzTraP2, band interpolation and Boltzmann transport (20 atoms, 15 bands, 286 irreducible k-points): 5 s on 4 vCPUs (AMD EPYC).", "Together these used 23 vCPU-minutes."]}}